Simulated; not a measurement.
{"formula": "Y6Pt2Te3S", "space_group": "C2/m", "property": "relaxed structure and formation energy", "method": {"name": "r²SCAN+rVV10", "program": "dft"}, "notes": ["A learned potential took the relaxation's first steps, and DFT finished it. No distortion of lower symmetry was looked for, except any that an order of spins or orbitals brings, so the crystal may be unstable against one.", "The values with spin–orbit coupling rest on a further run, with no atom moved. All the others leave it out.", "The hull is built from a list of measured and predicted phases of these elements, in the same method. Most of those were relaxed by a learned potential and then loosely by DFT, which in a few left the potential's cell as it was.", "In our tests the cohesive energies of 22 transition metals missed by 0.4 eV per atom on average, and a compound carries its elements' errors in proportion.", "The states at the Fermi level are averaged over about 0.1 eV.", "A label such as Y1 counts that element's sites, in the structure's order.", "Our list of phases has no other structure of this formula, so none was compared."], "values": {"formation_energy_eV_per_atom": -1.606, "energy_above_hull_meV_per_atom": 40, "cohesive_energy_eV_per_atom": 5.68, "band_gap_eV": 0.0, "states_at_fermi_level_per_eV_per_atom": 0.49, "unenhanced_sommerfeld_coefficient_mJ_per_K2_per_mol_of_atoms": 1.17, "density_g_per_cm3": 7.0, "volume_Å3_per_atom": 26.45, "magnetic_order": "none", "formation_energy_with_spin_orbit_eV_per_atom": -1.603, "band_gap_with_spin_orbit_eV": 0.0, "states_at_fermi_level_with_spin_orbit_per_eV_per_atom": 0.42, "dimensions_of_bonding": 3, "is_polar": false, "nearest_neighbours_Å": {"Y–Pt": 2.8, "Y–S": 2.87, "Y–Te": 3.1}, "neighbours": {"Y1": "2 Pt at 2.82 Å, 1 S at 2.87 Å and 3 Te (1 at 3.10 and 2 at 3.14 Å)", "Y2": "2 Pt at 2.80 and 2.81 Å, 1 S at 2.88 Å and 3 Te (1 at 3.14 and 2 at 3.17 Å)", "Pt": "6 Y (2 at 2.80, 2 at 2.81 and 2 at 2.82 Å) [octahedron, angles 85 to 93°]", "Te1": "6 Y (2 at 3.10 and 4 at 3.17 Å) [TeY₆ octahedron, angles 81 to 99°]", "Te2": "6 Y (4 at 3.14 and 2 at 3.17 Å) [TeY₆ octahedron, angles 81 to 100°]", "S": "6 Y (2 at 2.87 and 4 at 2.88 Å) [SY₆ octahedron, angles 86 to 94°]"}, "shortest_distances_of_other_pairs_Å": {"Y–Y": 3.82}, "lowest_mixture_of_other_formulas": [{"formula": "Y6PtTe5", "space_group": "C2/m", "share_of_atoms": 0.4, "formation_energy_eV_per_atom": -1.583, "structure_is_from": "Alexandria"}, {"formula": "Y2TeS", "space_group": "P6_3/mmc", "share_of_atoms": 0.333, "formation_energy_eV_per_atom": -1.982, "structure_is_by_analogy": true}, {"formula": "YPt", "space_group": "Pnma", "share_of_atoms": 0.267, "formation_energy_eV_per_atom": -1.322, "structure_is_from": "the Materials Project"}], "energy_above_that_mixture_meV_per_atom": 40}, "structure": {"cell": {"a": 7.138, "b": 12.385, "c": 7.559, "beta": 108.23}, "sites": [["Y", "4i", 0.2304, 0, 0.2137], ["Y", "8j", 0.242, 0.3297, 0.2136], ["Pt", "4g", 0, 0.1673, 0], ["Te", "2c", 0, 0, 0.5], ["Te", "4h", 0, 0.3368, 0.5], ["S", "2b", 0, 0.5, 0]], "relaxed_in": "r²SCAN+rVV10", "before_relaxation": {"source": "a calculated one from the Alexandria database", "space_group": "C2/m", "cell": {"a": 7.195, "b": 12.483, "c": 7.599, "beta": 108.31}, "sites": [["Y", "4i", 0.2321, 0, 0.2147], ["Y", "8j", 0.2417, 0.3303, 0.2137], ["Pt", "4g", 0, 0.1673, 0], ["Te", "2c", 0, 0, 0.5], ["Te", "4h", 0, 0.3365, 0.5], ["S", "2b", 0, 0.5, 0]]}}, "notes_on_the_results": {"notes": ["Through its 3 Te and 1 S, each Y shares edges with 5 Y, and corners with 10 Y (Y–S/Te–Y 81 to 180°). That count leaves out Pt.", "The formation energy is relative to hcp Y (ferromagnetic in r²SCAN+rVV10, unlike the real metal; the moments lower that metal by about 40 meV per Y atom), fcc Pt, trigonal Te and orthorhombic S₈.", "No lower state came from starting with parallel or opposed spins."], "on_the_method": {"known_error": "On compounds with a large volume per atom in our tests, it missed measured formation enthalpies by 0.06 eV per atom and volumes by 1.7% on average. Its competing phases and elements may have used any of our builds. Put on one zero, their energies agreed within 0.13 meV per atom in nine of ten, but about one magnetic run in fifty ended in another state."}}, "run_times": {"relaxation_and_ground_state": ["The learned potential PET-MAD, first guess at the structure, which DFT may not use (12 atoms): 10 s on 4 vCPUs (Intel Xeon).", "r²SCAN+rVV10 single point (12 atoms, 30 k-points, spin-polarised): 24 s on 4 vCPUs (AMD EPYC).", "r²SCAN+rVV10 single point, 11 runs: from 8 s (12 atoms, 108 k-points, light settings) to 34 s (24 atoms, 72 k-points, spin-polarised, light settings) on 16 vCPUs (AMD EPYC), summing to 3.1 min.", "r²SCAN+rVV10 relaxation (12 atoms, 5×5×5 k-mesh, 5 steps): 15 s on 16 vCPUs (AMD EPYC).", "r²SCAN+rVV10 single point with band energies (12 atoms, 160 k-points, bands at 241 k-points): 23 s on 16 vCPUs (AMD EPYC).", "r²SCAN+rVV10 single point with density of states (12 atoms, 4×4×4 k-mesh, 8×8×8 k-mesh for the density of states): 13 s on 16 vCPUs (AMD EPYC).", "r²SCAN+rVV10+SOC single point with density of states (12 atoms, 4×4×4 k-mesh, 8×8×8 k-mesh for the density of states): 50 s on 16 vCPUs (AMD EPYC).", "Together these used 79 vCPU-minutes."]}}